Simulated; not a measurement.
{"formula": "Sc2Co7", "space_group": "C2/m", "property": "relaxed structure and formation energy", "method": {"name": "r²SCAN", "program": "dft", "known_error": "On magnetic metals in our tests, it missed measured formation enthalpies by 0.08 eV per atom and volumes by 2% on average. Its competing phases and elements may have used any of our builds. Put on one zero, their energies agreed within 0.13 meV per atom in nine of ten, but about one magnetic run in fifty ended in another state."}, "notes": ["A learned potential took the relaxation's first steps, and DFT finished it. No distortion of lower symmetry was looked for, except any that an order of spins or orbitals brings, so the crystal may be unstable against one.", "The hull is built from a list of measured and predicted phases of these elements, in the same method. Most of those were relaxed by a learned potential and then loosely by DFT, which in a few left the potential's cell as it was.", "In our tests the cohesive energies of 22 transition metals missed by 0.4 eV per atom on average, and a compound carries its elements' errors in proportion.", "The states at the Fermi level are averaged over about 0.1 eV.", "A label such as Co1 counts that element's sites, in the structure's order.", "The formation energy is relative to hcp Sc (ferromagnetic in r²SCAN, unlike the real metal; the moments lower that metal by about 40 meV per Sc atom) and ferromagnetic fcc Co (lower in r²SCAN than its usual form).", "r²SCAN puts the magnetic metals Cr, Fe and Co too low in energy beside many of their compounds, so one that has been made can seem unstable, most of all where that element is among its competing phases. In our tests, the formation energies of CoSb, Co₂P, Zr₂Co, HfCo₂, FeGe, FeSi and Cr₃Si lay about 0.1 to 0.2 eV per atom above measured ones, but those of Pt's alloys with Cr or Fe (CrPt₃, FePt, FePt₃ and Fe₃Pt) lay about as far below.", "r²SCAN can give a metal moments that are too large, or that the real one lacks, and can choose the wrong order."], "values": {"formation_energy_eV_per_atom": -0.141, "energy_above_hull_meV_per_atom": 42, "cohesive_energy_eV_per_atom": 4.71, "band_gap_eV": 0.0, "states_at_fermi_level_per_eV_per_atom": 0.9, "unenhanced_sommerfeld_coefficient_mJ_per_K2_per_mol_of_atoms": 2.13, "density_g_per_cm3": 7.16, "volume_Å3_per_atom": 12.94, "magnetic_order": "ferromagnetic", "kind_of_order_is_decided_in_this_method": true, "net_moment_μB_per_formula_unit": 10.42, "dimensions_of_bonding": 3, "is_polar": false, "nearest_neighbours_Å": {"Co–Co": 2.34, "Sc–Co": 2.76}, "neighbours": {"Sc": "14 Co at 2.76 to 2.89 Å and 2 Sc at 3.22 and 3.26 Å", "Co1": "8 Co (4 at 2.36 and 4 at 2.52 Å) and 4 Sc (2 at 2.79 and 2 at 2.89 Å) [icosahedron]", "Co2": "8 Co at 2.34 to 2.51 Å and 4 Sc (2 at 2.83 and 2 at 2.88 Å) [icosahedron]", "Co3": "8 Co at 2.41 to 2.78 Å and 4 Sc (2 at 2.76, 1 at 2.78 and 1 at 2.84 Å)"}, "lowest_mixture_of_other_formulas": [{"formula": "ScCo2", "space_group": "Fd-3m", "share_of_atoms": 0.667, "formation_energy_eV_per_atom": -0.275, "structure_is_from": "the Materials Project"}, {"formula": "Co", "share_of_atoms": 0.333}], "energy_above_that_mixture_meV_per_atom": 42, "lower_form_from_the_search_of_magnetic_orders": {"space_group": "Fmmm", "cell": {"a": 4.576, "b": 8.546, "c": 11.981}, "sites": [["Sc", "8i", 0, 0, 0.3614], ["Co", "4a", 0, 0, 0], ["Co", "8e", 0.25, 0.25, 0], ["Co", "16m", 0, 0.172, 0.1701]]}}, "structure": {"cell": {"a": 4.686, "b": 8.212, "c": 6.232, "beta": 103.68}, "sites": [["Sc", "4i", 0.404, 0, 0.7345], ["Co", "2a", 0, 0, 0], ["Co", "4e", 0.25, 0.25, 0], ["Co", "8j", 0.1193, 0.1694, 0.3464]], "relaxed_in": "r²SCAN", "before_relaxation": {"source": "a calculated one, made by putting other elements into a structure from the Materials Project or the Crystallography Open Database and relaxing it with the learned potential PET-OMat", "space_group": "C2/m", "cell": {"a": 4.729, "b": 8.184, "c": 6.18, "beta": 104.8}, "sites": [["Sc", "4i", 0.4109, 0, 0.7374], ["Co", "2a", 0, 0, 0], ["Co", "4e", 0.25, 0.25, 0], ["Co", "8j", 0.1135, 0.1686, 0.3463]]}}, "notes_on_the_results": {"notes": ["The search of magnetic orders also led to another form, with space group Fmmm and 13.02 Å³ per atom, which is 16 meV per atom lower. That form is ferromagnetic, with moments of up to 1.85 μB within atomic spheres.", "Neighbours in that form: Sc has 14 Co at 2.72 to 2.94 Å and 3 Sc (1 at 3.32 and 2 at 3.52 Å). Co1 has 8 Co (4 at 2.42 and 4 at 2.51 Å) and 4 Sc at 2.83 Å [icosahedron]. Co2 has 8 Co (2 at 2.29, 2 at 2.42 and 4 at 2.43 Å) and 4 Sc at 2.94 Å [icosahedron]. Co3 has 9 Co at 2.33 to 2.98 Å and 4 Sc (1 at 2.72, 2 at 2.75 and 1 at 2.83 Å).", "The other values and the later notes are of the crystal, and not of that form.", "Another structure of this formula, one built by analogy with a form of Sc₂Ni₇, in space group P6_3/mmc, lies 17 meV per atom below the crystal. That structure has a formation energy of −0.158 eV per atom and 13.2 Å³ per atom, and is listed with 36 atoms in its primitive cell. On its own mesh of k-points, that structure's gap is zero in r²SCAN."]}, "run_times": {"relaxation_and_ground_state": ["The learned potential PET-OMat, first guess at the structure, which DFT may not use (9 atoms): 9 s on 4 vCPUs (AMD EPYC).", "r²SCAN single point, 4 runs (spin-polarised): from 30 s (9 atoms, 100 k-points) to 3.6 min (18 atoms, 243 k-points, light settings) on 4 vCPUs, summing to 6.7 min.", "r²SCAN single point, 2 runs (9 atoms, 432 k-points, spin-polarised, light settings): 58 s to 1.9 min each on one H100 GPU.", "r²SCAN single point, 2 runs (spin-polarised, light settings): 3.1 min (9 atoms, 432 k-points) and 5.8 min (18 atoms, 243 k-points) on 16 vCPUs.", "r²SCAN relaxation, 2 runs (spin-polarised): 68 s (18 atoms, 160 k-points, 2 steps) and 2.2 min (9 atoms, 360 k-points, 9 steps) on 4 vCPUs.", "r²SCAN relaxation, 2 runs (spin-polarised): 17 s (9 atoms, 756 k-points, 5 steps) and 32 s (18 atoms, 192 k-points, 10 steps) on 16 vCPUs (AMD EPYC).", "r²SCAN relaxation (18 atoms, 168 k-points, spin-polarised, 9 steps): 7 s on one H100 GPU.", "r²SCAN single point, 9 runs: from 15 s (9 atoms, 432 k-points, light settings) to 3.7 min (18 atoms, 216 k-points, spin-polarised, light settings) on 4 vCPUs, summing to 12 min.", "r²SCAN single point (18 atoms, 384 k-points, spin-polarised): 28 s on 16 vCPUs (AMD EPYC).", "r²SCAN single point, with its SCF unconverged, 4 runs (spin-polarised, light settings): from 4.0 min to 13 min (both of those: 9 atoms, 432 k-points) on 4 vCPUs, summing to 39 min.", "r²SCAN single point (18 atoms, 48 k-points, spin-polarised): 27 s on 4 vCPUs (Intel Xeon 6975P-C).", "r²SCAN relaxation (18 atoms, 192 k-points, spin-polarised, 6 steps): 6 s on one H100 GPU.", "r²SCAN relaxation, 2 runs (18 atoms, spin-polarised, 6 steps): 58 s (192 k-points) and 79 s (384 k-points) on 16 vCPUs (Intel Xeon).", "r²SCAN single point with band energies (9 atoms, 756 k-points, bands at 255 k-points, spin-polarised): 23 s on 16 vCPUs (AMD EPYC).", "r²SCAN single point with band energies (9 atoms, 756 k-points, bands at 254 k-points, spin-polarised): 4 s on one H100 GPU.", "Together these used 7.6 vCPU-hours and 3.1 min of an H100."]}}